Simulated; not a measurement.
{"formula": "CdS", "space_group": "F-43m", "property": "relaxed structure and ground state", "method": {"name": "r²SCANh", "program": "dft", "in_general": "The crystal is relaxed with density functional theory in a plane-wave PAW code, using r²SCANh, a hybrid of r²SCAN with a tenth of exact exchange, with spin. DFT starts from a learned potential's guess (PET-MAD or PET-OMat) where that lies near the starting structure, and from the starting structure too where the guess goes far. A few collinear magnetic orders are tried wherever a moment survives, and the relaxation keeps the starting symmetry unless such an order lowers it. All this is at 0 K, for perfectly ordered crystals, without zero-point energy, spin–orbit coupling, a Hubbard U or long-range dispersion forces. Here r²SCAN relaxes each crystal first and searches its magnetic orders. r²SCANh then relaxes it again on a coarser k-mesh, and its energy is corrected to the usual mesh by the change that r²SCAN shows between the two. That leaves an error of about 2 meV per atom in an insulator, and up to 20 in a metal. Where both functionals give a crystal no moments and a gap of over 0.15 eV, and r²SCAN shows that the coarser mesh displaces its structure, that is corrected in the same way."}, "structure": {"cell": {"a": 5.87}, "sites": [["Cd", "4a", 0, 0, 0], ["S", "4c", 0.25, 0.25, 0.25]], "relaxed_in": "r²SCANh", "starting_structure": "a measured one from the Crystallography Open Database", "before_relaxation": {"space_group": "F-43m", "cell": {"a": 5.81}, "sites": [["Cd", "4a", 0, 0, 0], ["S", "4c", 0.25, 0.25, 0.25]]}}, "values": {"volume_Å3_per_atom": 25.29, "density_g_per_cm3": 4.74, "formation_energy_eV_per_atom": -0.841, "band_gap_eV": 2.13, "least_direct_gap_eV": 2.13, "magnetic_order": "none"}, "measured": ["Measured at an unlisted temperature: a = 5.810 Å (Angewandte Chemie (German Edition) 46, 538, 1933; COD 1011251). Cells that old were often given in kX units, and so may be 0.2% too short. The relaxed volume is 3.1% larger."], "notes_on_the_results": {"notes": ["Relaxed CdS: space group F-43m, 2 atoms in the primitive cell, 25.29 Å³ per atom, 4.74 g/cm³", "Neighbours: Cd has 4 S at 2.54 Å [CdS₄ tetrahedron]. S has 4 Cd at 2.54 Å.", "Formation energy: −0.841 eV per atom, from hcp Cd (space group P6_3/mmc) and orthorhombic S₈ (space group Fddd).", "Magnetism: no moments.", "r²SCAN had relaxed the crystal to 25.39 Å³ per atom.", "Band gap (r²SCANh): 2.13 eV, direct, at Γ. On this structure r²SCAN's gap is 1.55 eV, and direct."]}, "run_times": {"this_calculation": ["r²SCAN single point, 4 runs (2 atoms): from 1 s (5×5×5 k-mesh) to 4 s (9×9×9 k-mesh) on 4 vCPUs, summing to 10 s.", "r²SCAN relaxation (2 atoms, 6×6×6 k-mesh, 3 steps): 2 s on 4 vCPUs (AMD EPYC).", "r²SCANh relaxation (2 atoms, 5×5×5 k-mesh, 3 steps): 8 s on 16 vCPUs (AMD EPYC).", "r²SCAN single point with band energies, 2 runs (2 atoms, 6×6×6 k-mesh): 1 s (bands at 2 k-points) and 3 s (bands at 45 k-points) on 4 vCPUs (Intel Xeon).", "r²SCANh single point (2 atoms, 6×6×6 k-mesh): 4 s on 16 vCPUs (Intel Xeon).", "Together these used 4.3 vCPU-minutes."]}}